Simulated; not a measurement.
{"formula": "TlSrScBr6", "space_group": "P-31c", "property": "effective masses", "method": {"name": "r²SCAN+rVV10 without spin–orbit coupling or phonons, as the bare bands' conductivity masses, averaged over each edge's carriers at 300 K", "program": "The DFT code and BoltzTraP2 26.3.1", "known_error": "In our tests against HSE06 with spin–orbit coupling, r²SCAN's mean masses were 8% off for the electrons of 12 semiconductors and 13% off for the holes of nine, which were mostly too light."}, "notes": ["A carrier's mass is the harmonic mean over directions.", "The distance to the next band is the least at one k-point, among the states within 0.1 eV of the edge.", "Spin–orbit coupling on its heavy atoms can change the masses markedly.", "The remaining notes are on the crystal's structure and ground state.", "The gap of a halide in r²SCAN+rVV10 is typically 25 to 35% too narrow, by our tests."], "values": {"electron_mass_mₑ": 3.0, "electron_masses_by_direction_mₑ": {"in the ab plane": 3.3, "along c": 2.5}, "electron_density_of_states_mass_mₑ": 4.6, "effective_density_of_conduction_states_at_300_K_per_cm3": 2.4e+20, "conduction_bottom_at": "M", "distance_to_the_next_conduction_band_eV": 0.02, "hole_mass_mₑ": 0.74, "hole_masses_by_direction_mₑ": {"in the ab plane": 0.71, "along c": 0.81}, "hole_density_of_states_mass_mₑ": 0.71, "effective_density_of_valence_states_at_300_K_per_cm3": 1.5e+19, "valence_top_at": "Γ", "distance_to_the_next_valence_band_eV": 0.4}, "structure": {"cell": {"a": 7.471, "c": 13.187}, "sites": [["Tl", "2b", 0, 0, 0], ["Sr", "2c", "1/3", "2/3", 0.25], ["Sc", "2d", "2/3", "1/3", 0.25], ["Br", "12i", 0.0378, 0.3873, 0.6314]], "relaxed_in": "r²SCAN+rVV10", "starting_structure": "a calculated one from the Alexandria database"}, "ground_state": {"method": "r²SCAN+rVV10", "program": "dft", "energy_above_hull_meV_per_atom": 50, "magnetic_order": "none"}, "run_times": {"this_property": ["r²SCAN+rVV10 single point with band energies, 6 runs (18 atoms, 18 k-points): from 8 s (bands at 24 k-points) to 44 s (bands at 320 k-points) on 16 vCPUs, summing to 2.4 min.", "BoltzTraP2, band interpolation and Boltzmann transport (18 atoms, 8 bands, 202 irreducible k-points): 13 s on 4 vCPUs (Intel Xeon).", "Together these used 39 vCPU-minutes."]}}